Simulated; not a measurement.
{"formula": "SnF2", "space_group": "C2/m", "property": "orbital make-up of the electronic states", "method": {"name": "r²SCAN+rVV10, with Löwdin's projections of the states", "program": "our DFT code", "known_error": "In our tests on 61 crystals, our DFT code and VASP agreed within 0.05 eV on a centre and 1 point on a share nine times in ten, but another choice of orbitals often changes a share by 10 to 60% of itself, and typically moves a centre by 0.1 eV, or by 0.3 for an early metal's d and 0.7 for a metal's p."}, "notes": ["Our DFT code projects the states on free atoms' orbitals, made orthogonal by Löwdin's method, and our own script averages over energy, so counts and shares are approximate.", "A shell's centre is the mean energy of the middle 80% of its filled states, over all its element's atoms, and its marks are the means around their 10% and 90% points. Its count includes its share of the bonds, so a formally empty shell has one too.", "What a shell has below the lowest energy that is counted, as in the 2s bands of N, O and F, is left out, so its count can be short.", "Energies are from the valence-band top, and states are counted down to −12 eV, or −17 for Sn 5s. A shell may have gaps between its marks, so its centre is a mean and needn't be a level. Weight in a distant band can pull a mark far out, and the centre too.", "The shares of the highest filled and the lowest empty state are means over any states that are degenerate with them. Those within 0.3 eV can differ, since a flatter band nearby can outweigh that state.", "The rest of the states lies in shells that aren't named, such as most elements' outer s, or in no orbital, as between the atoms.", "These states are calculated without spin–orbit coupling, which would split Sn 5p.", "The remaining notes are on the crystal's structure and ground state.", "The gap of a halide in r²SCAN+rVV10 is typically 25 to 35% too narrow, by our tests."], "structure": {"cell": {"a": 8.864, "b": 4.357, "c": 6.624, "beta": 125.96}, "sites": [["Sn", "4i", 0.2456, 0, 0.2676], ["F", "4i", 0.0256, 0, 0.8314], ["F", "4i", 0.2931, 0, 0.6497]], "relaxed_in": "r²SCAN+rVV10", "starting_structure": "a calculated one from the Alexandria database"}, "values": {"filled_shells": {"Sn 5s": {"electrons_per_atom": 1.7, "centre_eV": -3.58, "lower_mark_eV": -7.7, "upper_mark_eV": -0.3}, "Sn 5p": {"electrons_per_atom": 0.9, "centre_eV": -3.85, "lower_mark_eV": -6.0, "upper_mark_eV": -0.6}, "F 2p": {"electrons_per_atom": 5.6, "centre_eV": -4.43, "lower_mark_eV": -6.5, "upper_mark_eV": -2.9}}, "shares_within_0.3_eV_of_the_valence_band_top_percent": {"Sn 5s": 54, "F 2p": 30, "Sn 5p": 15, "the rest": 1}, "shares_within_0.3_eV_of_the_conduction_band_bottom_percent": {"Sn 5p": 79, "F 2p": 8, "Sn 5s": 1, "the rest": 12}, "shares_of_the_highest_filled_state_percent": {"Sn 5s": 55, "F 2p": 29, "Sn 5p": 15, "the rest": 1}, "shares_of_the_lowest_empty_state_percent": {"Sn 5p": 78, "F 2p": 8, "Sn 5s": 2, "the rest": 12}}, "ground_state": {"method": "r²SCAN+rVV10", "program": "our DFT code", "energy_above_hull_meV_per_atom": 46, "magnetic_order": "none"}, "notes_on_the_results": {"notes": ["The remaining notes are on the crystal's structure and ground state.", "The crystal lies 46 meV per atom above another structure of this formula, one from our own calculations in space group Pbcn.", "Another structure of this formula, a measured one (COD 1523455) in space group C2/c, lies 40 meV per atom below the crystal."]}, "run_times": {"this_property": ["Our DFT code, r²SCAN+rVV10 single point with density of states (6 atoms, 7×7×7 k-mesh, 15×15×15 k-mesh for the density of states): 19 s on 16 vCPUs (AMD EPYC)."]}}